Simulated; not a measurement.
{"formula": "MgPd8Sb2", "space_group": "Immm", "property": "Bader charges", "method": {"name": "r²SCAN, with Bader's analysis of the density", "program": "our DFT code", "known_error": "In our tests on over 100 crystals, our DFT code's and VASP's mean charges of an element differed by 0.01 e in the median, and by about 0.3 e at most, in perchlorates, where our DFT code's match a calculation with all the electrons."}, "notes": ["Sites are numbered by element in the order of the structure's list, and are given only where an element's atoms differ by 0.05 e or more.", "A Bader charge is not an oxidation state: in a salt it's usually smaller, and in an alloy it also counts how the atoms share the space.", "Our own script averages the atoms' charges, and gives any maximum of the density on a bond between two like atoms of a non-metal or metalloid to those atoms.", "Electrons between the atoms, as in an electride, count as an atom's unless the density has a maximum there.", "The values leave out spin–orbit coupling."], "structure": {"cell": {"a": 4.115, "b": 7.344, "c": 12.052}, "sites": [["Mg", "2a", 0, 0, 0], ["Pd", "4h", 0, 0.2097, 0.5], ["Pd", "4j", 0.5, 0, 0.1472], ["Pd", "8l", 0, 0.2675, 0.1625], ["Sb", "4i", 0, 0, 0.3189]], "relaxed_in": "r²SCAN", "starting_structure": "a calculated one from the Alexandria database"}, "values": {"mean_charges_e": {"Mg": 1.61, "Pd": -0.36, "Sb": 0.64}, "charges_of_unlike_sites_e": {"Pd1": -0.35, "Pd2": -0.42, "Pd3": -0.34}, "mean_basin_volumes_Å3": {"Mg": 5.5, "Pd": 17.8, "Sb": 17.1}}, "ground_state": {"method": "r²SCAN", "program": "our DFT code", "energy_above_hull_meV_per_atom": 8, "magnetic_order": "none"}, "run_times": {"this_property": ["Our DFT code, r²SCAN single point with Bader charges (11 atoms, 480 k-points): 34 s on 4 vCPUs (AMD EPYC)."]}}